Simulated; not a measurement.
{"formula": "LaPd2Al3", "space_group": "P6/mmm", "property": "electron–phonon coupling and superconductivity", "method": {"name": "Harmonic phonons and their coupling to the electrons by linear response in r²SCAN, without spin–orbit coupling, and then the isotropic Eliashberg equations, with an assumed μ* of 0.13, the conventional value (arXiv:cond-mat/9604124), which we take at the phonons' root mean square energy", "program": "dft", "known_error": "In our tests on 39 superconductors it gave 0.3 to 5.5 times the measured transition temperature, and typically 1.3 times, on 20 its λ was typically 1.5 times the value inferred from experiment, and a few metals that hardly superconduct, or don't, got transitions of up to 12 K."}, "notes": ["The mesh of phonons stands for a supercell 13 Å wide. The electrons' smearing of 0.4 eV, with which the phonons were calculated, can hide a weak charge-density wave. For the sums over the Fermi surface, the phonons and their coupling were interpolated onto a much denser mesh.", "Our own script gets the gap at 0 K, which is Δ and not 2Δ, from the isotropic transition by Mitrović's fit, the coherence length from that gap, and the penetration depth from λ and the plasma energy, as means over directions for a crystal without defects."], "caution": "Some of these results are doubtful; see the notes after them.", "structure": {"cell": {"a": 5.499, "c": 4.258}, "sites": [["La", "1a", 0, 0, 0], ["Pd", "2c", "1/3", "2/3", 0], ["Al", "3g", 0.5, 0, 0.5]], "relaxed_in": "r²SCAN", "starting_structure": "a measured one from the Crystallography Open Database"}, "values": {"electron_phonon_coupling_lambda": 0.43, "lambda_by_the_element_that_moves": {"La": 0.1, "Pd": 0.18, "Al": 0.15}, "three_lowest_branches_share_of_lambda_percent": 28, "most_strongly_coupled_share_of_the_zone_that_gives_half_of_lambda_percent": 41, "superconducting_temperature_K": 0.53, "superconducting_temperature_at_other_mu_star_K": {"0.10": 1.1, "0.16": 0.21}, "superconducting_temperature_anisotropic_K": 0.8, "superconducting_temperature_by_mcmillans_formula_K": 0.6, "superconducting_temperature_by_allen_and_dynes_formula_K": 0.61, "superconducting_gap_meV": 0.08, "london_penetration_depth_nm": 42, "coherence_length_nm": 1300, "sommerfeld_coefficient_with_phonon_enhancement_mJ_per_K2_per_mol_of_formula_units": 8.8, "states_of_both_spins_at_fermi_level_per_eV_per_atom": 0.43, "plasma_energy_eV": 5.6, "root_mean_square_fermi_speed_1e6_m_per_s": 0.71, "coupling_weighted_logarithmic_mean_phonon_energy_meV": 16, "coupling_weighted_root_mean_square_phonon_energy_meV": 20, "lambda_times_mean_square_phonon_energy_meV2": 170, "phonon_energy_below_which_half_of_lambda_lies_meV": 14, "highest_phonon_energy_meV": 50}, "measured": ["The measured superconducting critical temperature is 0.8 K (quoted by Pospíšil et al., arXiv:1001.4409, 2010)."], "ground_state": {"method": "r²SCAN", "program": "dft", "energy_above_hull_meV_per_atom": 0, "magnetic_order": "none"}, "notes_on_the_results": {"notes": ["The anisotropic transition temperature is from equations that let the gap vary over the Fermi surface, and follow the density of states away from the Fermi level. At a quarter of that temperature, the middle 90% of the states at the Fermi level have gaps of 0.042 to 0.153 meV, a spread of 106% of their mean. With a transition under 1 K, that spread is unsure, and isn't among the values.", "With an eighth of the points on the mesh for the Fermi surface, λ comes out 4% higher, and the transition 0.2 K higher. The full mesh's density of states is within 3% of the converged one. The phonons' own mesh wasn't refined. The phonons were calculated directly at none of the wavevectors that would double the primitive cell, so an instability there could be missed.", "The remaining notes are on the crystal's structure and ground state.", "Learned potentials relaxed some other structures of this formula and put them higher, and DFT didn't calculate them, so one may still be lower."]}, "run_times": {"this_property": ["r²SCAN single point, 2 runs (6 atoms): 4 s (150 k-points) and 9 s (972 k-points) on 4 vCPUs.", "r²SCAN relaxation (6 atoms, 441 k-points, 2 steps): 7 s on 4 vCPUs (Intel Xeon 6975P-C).", "r²SCAN DFPT electron–phonon coupling with its ground state, Boltzmann resistivity and Eliashberg equations (6 atoms, 9×9×9 k-mesh, 3×3×3 q-mesh, 20×20×20 fine k- and q-mesh): 23 min on 60 vCPUs (AMD EPYC).", "Together these used 23 vCPU-hours."]}}